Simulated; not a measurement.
{"formula": "Sr2Ag2Zn", "space_group": "C2/m", "property": "plasma frequency and Fermi velocity", "method": {"name": "r²SCAN", "program": "The DFT code and BoltzTraP2 26.3.1", "known_error": "In our tests on 28 metals, its plasma frequencies missed the measured ones by 13% in the median and were mostly too high, most of all in the magnets Fe and FeSn, at 1.7 and 2.6 times the measured."}, "notes": ["BoltzTraP2 interpolated the bands from 1639 irreducible k-points. The sums over the Fermi surface are at 300 K, without spin–orbit coupling. The plasma frequency is Drude's, unscreened. All electrons are taken to have one mean free path λ, which isn't calculated. Correlations that make electrons heavier are left out."], "caution": "Some of these results are doubtful; see the notes after them.", "values": {"plasma_frequency_eV": 3.28, "rms_fermi_velocity_1e5_m_per_s": 4.98, "resistivity_times_mean_free_path_1e-16_ohm_m2": 24.2, "lowest_plasma_frequency_eV": 2.77, "highest_plasma_frequency_eV": 3.87, "resistivity_times_mean_free_path_along_best_axis_1e-16_ohm_m2": 17.9, "resistivity_times_mean_free_path_along_worst_axis_1e-16_ohm_m2": 31.9}, "structure": {"cell": {"a": 11.531, "b": 4.648, "c": 11.663, "beta": 118.35}, "sites": [["Sr", "4i", 0.0174, 0, 0.3403], ["Sr", "4i", 0.1957, 0, 0.1153], ["Ag", "4i", 0.3518, 0, 0.439], ["Ag", "4i", 0.4948, 0, 0.12], ["Zn", "4i", 0.2738, 0, 0.6481]], "relaxed_in": "r²SCAN", "starting_structure": "a calculated one from the Alexandria database"}, "ground_state": {"method": "r²SCAN", "program": "dft", "energy_above_hull_meV_per_atom": 9, "magnetic_order": "none"}, "notes_on_the_results": {"notes": ["The plasma frequency is 3.87 eV along b, 3.10 at 20° from the normal to the ab plane and 2.77 at 20° from a, with a root mean square of 3.28.", "The resistivity times λ is 17.9 × 10⁻¹⁶ Ω m² along b, 27.4 at 19° from the normal to the ab plane and 31.9 at 19° from a, with a harmonic mean of 24.2.", "These figures aren't quite converged: between the two densest k-meshes that were used, the lowest, the middle and the highest plasma frequency differ by 0.09, 0.18 and 0.08 eV, and their root mean square by 3%.", "A check of the slopes at some points suggests that the interpolation makes the plasma frequency about 3% too low."]}, "run_times": {"this_property": ["r²SCAN single point with band energies, 8 runs (10 atoms, 196 k-points): from 19 s (bands at 82 k-points) to 88 s (bands at 819 k-points) on 16 vCPUs, summing to 6.4 min.", "BoltzTraP2, band interpolation and Boltzmann transport, 4 runs (10 atoms, 7 bands): from 4 s (82 irreducible k-points) to 13 s (1,639 irreducible k-points) on 4 vCPUs (Intel Xeon), summing to 27 s.", "Together these used 1.7 vCPU-hours."]}}